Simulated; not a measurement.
{"formula": "PuWO6", "space_group": "R-3", "property": "refractive index and optical absorption", "method": {"name": "r²SCAN by independent particles, moved to HSE06's gap, without excitons, local fields, phonons or spin–orbit coupling", "program": "dft", "known_error": "We have no test on magnets, and in our tests on 54 other crystals with direct gaps over 1.2 eV, it missed the refractive index measured below the gap by 3% on average."}, "notes": ["Spin–orbit coupling, which is left out, splits a partly filled f shell, and may change the gap and this spectrum markedly.", "The onsets share the error of HSE06's gap. We have no test on such magnets, and in our tests on four magnetic dioxides of actinides HSE06 missed the measured gap by 0.3 eV on average.", "The remaining notes are on the crystal's structure and ground state.", "A partly filled 5f shell has several states in r²SCAN, and a calculation can end in one that is up to 0.1 eV per atom above the lowest, with another gap and another ranking of the magnetic orders.", "r²SCAN puts the filled 5f levels of plutonium too high and the empty ones too low, so the real gap may be much wider than r²SCAN's, as it was by 1.5 to 2 eV in our tests of three dioxides.", "r²SCAN can choose the wrong magnetic order, or give one to a crystal that really has none."], "caution": "Some of these results are doubtful; see the notes after them.", "structure": {"cell": {"a": 5.39, "c": 13.83}, "sites": [["Pu", "3a", 0, 0, 0], ["W", "3b", 0, 0, 0.5], ["O", "18f", 0.0119, 0.4259, 0.2463]], "relaxed_in": "r²SCAN", "starting_structure": "a calculated one from the Alexandria database"}, "values": {"refractive_index_at_long_wavelengths": 2.54, "electronic_permittivity": 6.43, "refractive_index_at_589_nm": 2.82, "refractive_index_at_589_nm_by_polarisation": {"across c": 2.85, "along c": 2.78}, "birefringence_at_long_wavelengths": 0.149, "birefringence_at_589_nm": 0.282, "abbe_number": null, "onset_of_direct_absorption_at_1_per_μm_eV": 2.24, "onset_above_band_gap_eV": 0.19, "onset_of_direct_absorption_at_10_per_μm_eV": 2.78, "direct_absorption_at_589_nm_per_μm": 0, "efficiency_of_an_ideal_solar_cell_0.5_μm_thick_by_direct_absorption_percent": 15.8}, "ground_state": {"method": "r²SCAN", "program": "dft", "energy_above_hull_meV_per_atom": 168, "magnetic_order": "antiferromagnetic"}, "notes_on_the_results": {"notes": ["Every transition is moved up by 1.39 eV, which makes the least direct gap 2.20 eV, as in HSE06. The band gap in HSE06 is 2.05 eV, and without phonons nothing is absorbed between the two.", "The transition across r²SCAN's least direct gap is forbidden or nearly so: its Kane energy 2|p|²/m is under 0.01 eV. The first transition at that point whose mean Kane energy is 1 eV or more lies 3.02 eV higher.", "Some polarisation reaches 1 per μm at 2.21 eV, and at 2.86 eV all of them do, a spread of 0.65 eV. By axis, it is first reached at 2.23 eV across c and 2.28 eV along c.", "Up to 9 eV, the mean ε₂, smoothed by 0.1 eV, has a peak of 8.3 at 6.6 eV.", "The mean index rises by 0.1299 from 656 to 486 nm, for an Abbe number of 14.1, which doesn't count, since the crystal absorbs at or near those wavelengths.", "Sunlight (AM1.5G) offers 13.5 mA/cm² above the band gap of 2.05 eV, of which a film 500 nm thick on a mirror, with no reflection at its front, absorbs 9.9 by direct transitions. With only the radiative loss of a perfect absorber with that gap, a film's efficiency would be 15.8%. That is as uncertain as the absorption near the edge.", "The shift exceeds the gap that it corrects, so the strength of the absorption near the edge is uncertain. Where that absorption is strong, the index is uncertain too, even at long wavelengths. In a magnet one shift for all transitions is crude, and those within an ion's own shell, which colour many such crystals, are missing. Its magnetic order, with its orbitals, has less symmetry than the given structure, and so adds to any difference between polarisations. Domains, or warmth, would average that part out. With Pu, spin–orbit coupling could lower the edge by anything from almost nothing to about 1.2 eV, and no value from this spectrum is corrected for that. If p, d or f levels of Pu and W form a band edge, spin–orbit coupling mixes them, which can brighten a weak or forbidden transition, though not one that parity forbids, and can shrink the spread between polarisations. r²SCAN misplaces the f levels of Pu, so the transitions from or to them are unreliable.", "The order of its spins splits polarisations that the given structure makes alike, so the spread of the onsets is unsure, and the birefringence may owe something to that order.", "The remaining notes are on the crystal's structure and ground state.", "The ground state's moments on plutonium are the spins alone, without the orbital moments that spin–orbit coupling brings. The real moments on plutonium, and their order, may be quite different, or they may vanish.", "A distortion to a lower symmetry strains the crystal by up to 1.7% and shifts atoms by up to 0.10 Å, which is averaged out in the structure that is given."]}, "run_times": {"this_property": ["HSE06 single point with band energies, 2 runs (16 atoms, 32 k-points, bands at 1 k-point, spin-polarised): 5.2 to 6.9 min each on 16 vCPUs (Intel Xeon).", "PBEsol+U single point, 2 runs (16 atoms, 12 k-points, spin-polarised): 10 s each on 4 vCPUs (Intel Xeon).", "PBEsol+U search for the lowest filling of the orbitals (16 atoms, 12 k-points, spin-polarised, light settings): 45 s on 4 vCPUs (Intel Xeon).", "r²SCAN single point with independent-particle optics, 2 runs (16 atoms, 196 k-points, spin-polarised): 1.7 min (1 k-point for the optics, 56 empty bands) and 10 min (84 empty bands, k·p interpolation between the k-points) on 16 vCPUs (Intel Xeon).", "Together these used 6.5 vCPU-hours."]}}